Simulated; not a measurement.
{"material": "A free film of polar orthorhombic (Pca2₁) HfO2 with (001) faces, 4 layers of cations thick, at its crystal's own lattice, with 2 × (H2O taken up) on each face of the cell", "series": ["A free film of polar orthorhombic (Pca2₁) HfO2 with (001) faces, 4 layers of cations thick, at its crystal's own lattice, with both faces ended alike. What changes is the ending.", "A free film of polar orthorhombic (Pca2₁) HfO2 with (001) faces, at its crystal's own lattice, with 2 × (H2O taken up) on each face of the cell. What changes is the thickness.", "A free film of polar orthorhombic (Pca2₁) HfO2 with (001) faces, 4 layers of cations thick, at its crystal's own lattice, with 2 × (H2O taken up) on each face of the cell. What changes is what cancels the polarisation's bound charge.", "A free film of HfO2 with faces that come from the fluorite cube's {100}, 4 layers of cations thick, at its crystal's own lattice, with 2 × (H2O taken up) on each face of the cell. What changes is the phase and its face.", "A free film of a compound in the phase polar orthorhombic (Pca2₁) with (001) faces, 4 layers of cations thick, at its crystal's own lattice, with 2 × (H2O taken up) on each face of the cell. What changes is the compound."], "method": "Plane-wave PAW DFT in VASP 6.6.1, with static nuclei and a 600 eV cutoff, on a neutral periodic film of Hf8O20H8 with 14 Å of vacuum and a dipole correction. It was cut from the crystal's r²SCAN+rVV10 structure (indexed on a cell of 5.225, 5.015 and 5.038 Å at 90.0°, 90.0° and 90.0°), with a face of 5.015 × 5.225 Å at 90.0°. Energies are on a 2×2 k-mesh that is shifted off Γ. Levels are on a 2×2 one with Γ, which can miss a band's edge, and so are HSE06's energies, as differences from r²SCAN+rVV10's. One-shot HSE06 is HSE06's energy and levels on r²SCAN+rVV10's orbitals, without self-consistency. There is no vibrational energy, substrate or electrode. The learned potential PET-MAD, with an electrostatic term of ours, relaxed 1086 arrangements of a face on 1 cut of the crystal, with the inside held, and then 57 whole films. With its steps, r²SCAN+rVV10 relaxed 5 structures, and this is the lowest that keeps the phase. The others ended +0.02, +0.07, -0.66 and -0.66 eV from it. One that only DFT keeps may have little or no barrier against leaving its phase. No larger cell was searched, and no other phase unless the film fell into it. Every atom was free, with no symmetry. The other functionals' values are single points on that structure and on its crystal's. By our own marks, a film keeps its phase if at most a twentieth of its middle layers' bonds break, as few are new, and as vectors they lie within 0.35 Å of the crystal's on average. A bond that moves by over 1.2 Å counts as broken.", "known_errors": ["r²SCAN+rVV10's adsorption energies of water, with no vibrations, against 10 heats measured on oxides' powders: 39% off on average (our mark is 25%), and 10 are too large in size; the changes between them are 59% off (mark 50%), and 26 of 33 go the right way. This missed our marks.", "r²SCAN+rVV10's adsorption energies of water and ammonia, with no vibrations, against 6 from thermal desorption off single faces of TiO2 and MgO: 24% off on average (our mark is 25%), and 5 are too large in size; the changes between them are 40% off (mark 50%), and 6 of 6 go the right way. This met our marks.", "r²SCAN+rVV10's surface energies with water, against 7 measured on powders: 62% off on average (our mark is 25%), and 0 are too large in size; the changes between them are 92% off (mark 50%), and 13 of 17 go the right way. This missed our marks.", "The crystals' ionisation energies in HSE06, one-shot or self-consistent, against 9 from photoemission on oxides and GaN: 7% off on average (our mark is 10%), and 3 are too large in size; the changes between them are 71% off (mark 50%), and 24 of 27 go the right way. This missed our marks.", "A search with twice the effort, from another seed, found a lower form, by over 0.02 J/m², in 3 of 34 films with an ending or moved ions that keep their phase. The largest gain was 0.09 J/m², or 8% of their mean surface energy.", "The records give the forms so found, but a film with no such start may have missed as much.", "With hydrogen on the faces, the levels depend on which of several nearly tied arrangements is lowest. In 33 of our first 94 watered films with several forms, those within 0.1 eV of each other differed by over 0.5 eV in the vacuum's step, and by up to 1.9 eV, or 30% of an ionisation energy.", "In PBEsol, Quantum ESPRESSO's energies for each area differ from VASP's by 1.1% on average, in 82 of our bare films.", "On average over the 348 of our bare HfO2 films that had both, one-shot HSE06 differs from self-consistent HSE06 by 0.3% in the energy for each area, +0.05 eV (+0.6%) in the ionisation energy and +0.13 eV (+2.5%) in the gap.", "Another code, our DFT code, with its own PAW files, puts the polar, antipolar and tetragonal crystals' r²SCAN+rVV10 energies over the monoclinic's within 2.1 meV per cation of VASP's, and within 3.5%."], "doubts": ["Some of these results are doubtful; see the notes after them."], "thickness_at_the_crystal's_density_nm": 1.01, "r²SCAN+rVV10_phase": "Of the 42 bonds that its middle has as cut, it has broken 2, and it has made 0 new. As vectors they lie 0.34 Å from the crystal's. The coordination there is 6.5. So it keeps its phase. It is only metastable, as another film that was found lies 0.66 eV a cell (82 meV per cation) lower in r²SCAN+rVV10, at the same lattice. Of the 42 bonds that that one's middle has as cut, it has broken 4, and it has made 2 new. As vectors they lie 0.60 Å from the crystal's. The coordination there is 6.7. So it has left its phase, as it was cut. Of the compound's crystals that we calculated, each turned and strained to fit, the nearest to its middle is monoclinic (P2₁/c), with the atoms a root-mean-square 0.28 Å off, and the next is non-polar orthorhombic (Pbcn), at 0.30 Å. That is no close fit.", "energies": {"about": "The film's energy over that of its crystal and the gases, for the area of its two faces, so it's their mean. The cell takes up 4 H2O, as free molecules at 0 K.", "excess_energy_J_per_m2": {"r²SCAN+rVV10": 0.068, "r²SCAN": 0.011, "PBEsol": -0.022, "LDA": -0.353, "one-shot HSE06": 0.118, "HSE06": 0.11}, "the_compound's_usual_phase": "monoclinic (P2₁/c)", "the_film's_energy_over_that_phase's_crystal_and_the_gases_meV_per_cation": {"r²SCAN+rVV10": 72.6, "r²SCAN": 66.3, "PBEsol": 50.9, "LDA": -95.6, "one-shot HSE06": 120.1, "HSE06": 117.5}, "its_own_crystal's_part_of_that_meV_per_cation": {"r²SCAN+rVV10": 44.8, "r²SCAN": 61.7, "PBEsol": 60.0, "LDA": 48.6, "one-shot HSE06": 71.9, "HSE06": 72.4}, "coverage": "7.63 × (H2O taken up) per nm²", "energy_of_the_change_from_the_bare_film_eV": {"for": "each (H2O taken up)", "r²SCAN+rVV10": -1.543, "r²SCAN": -1.326, "PBEsol": -1.351, "LDA": -1.936, "one-shot HSE06": -1.078, "HSE06": -1.082, "methods_agree_on_the_sign": "yes"}}, "r²SCAN+rVV10_stress": {"about": "The film's stress beyond its crystal's, as the mean of its two faces. It's positive where a face would shrink, and x is along the cell's first axis.", "excess_stress_N_per_m": {"xx": -2.91, "yy": -2.79, "xy": 0.11}}, "r²SCAN+rVV10_polarisation": {"the_crystal's_bound_charge_by_formal_charges": "0.91 e on each face of the cell (56 μC/cm²), positive on the bottom", "cations'_mean_shift_against_the_anions_along_x_y_and_the_normal_A": {"in_the_crystal": [0.0, 0.0, -0.287], "in_the_film's_middle": [-0.013, -0.003, -0.088]}, "about_that_shift": "The film's is the crystal's, plus the mean change in each middle cation's offset from the centre of the 8 anions that are its nearest in the unstrained crystal.", "that_shift_in_the_middle_along_the_crystal's_as_percent_of_it": 31}, "levels_eV": {"the_top's_vacuum_over_the_bottom's": {"r²SCAN+rVV10": 0.72, "r²SCAN": 0.72, "PBEsol": 0.6, "LDA": 0.58, "HSE06": 0.8}, "about_the_edges": "Against the vacuum beside each face. The film's own edges are its last filled and first empty levels, wherever in the film they lie. The crystal's edges are those of the bulk, placed by the mean potential at the middle layers' cations, so they leave out surface states and confinement.", "the_film's_own_edges": {"r²SCAN+rVV10": {"top": {"ionisation_energy": 5.02, "electron_affinity": 1.43}, "bottom": {"ionisation_energy": 4.3, "electron_affinity": 0.71}, "gap": 3.59}, "one-shot HSE06": {"top": {"ionisation_energy": 5.78, "electron_affinity": 1.42}, "bottom": {"ionisation_energy": 5.06, "electron_affinity": 0.7}, "gap": 4.36}, "HSE06": {"top": {"ionisation_energy": 5.73, "electron_affinity": 1.51}, "bottom": {"ionisation_energy": 4.93, "electron_affinity": 0.71}, "gap": 4.22}}, "the_crystal's_edges": {"r²SCAN+rVV10": {"top": {"ionisation_energy": 5.3, "electron_affinity": 0.29}, "bottom": {"ionisation_energy": 4.58, "electron_affinity": -0.43}, "gap": 5.01}, "one-shot HSE06": {"top": {"ionisation_energy": 6.05, "electron_affinity": -0.22}, "bottom": {"ionisation_energy": 5.33, "electron_affinity": -0.94}, "gap": 6.27}, "HSE06": {"top": {"ionisation_energy": 6.02, "electron_affinity": -0.16}, "bottom": {"ionisation_energy": 5.22, "electron_affinity": -0.96}, "gap": 6.18}}}, "r²SCAN+rVV10_structure": {"about": "Coordinations are Hoppe's effective ones, with their weighted bond lengths. An anion's charge is Bader's, with its hydrogens'. A face's anions are those down to 1.2 Å under its outer layer of cations.", "space_group_within_0.05_A": "P1", "its_cut_leaves_two_like_faces": false, "the_crystal": {"coordination": 6.8, "bond_A": 2.131, "bader_charge_e": 2.66, "anions": ["4 O on 3 cations at 2.10 Å, -1.32 e", "4 O on 4 cations at 2.17 Å, -1.34 e"]}, "layers_of_cations_from_the_top": {"coordination": [6.7, 6.5, 6.4, 6.7], "bond_A": [2.12, 2.114, 2.123, 2.123], "bader_charge_e": [2.68, 2.67, 2.66, 2.66]}, "spacings_between_them_A": [2.702, 2.527, 2.575], "their_changes_from_the_crystal's_percent": [7.3, 0.3, 2.2], "each_face's_anions_and_any_foreign_ones_inside": {"top": ["2 O on 3 cations at 2.07 Å, -1.30 e", "4 OH on 2 cations at 2.19 Å, -0.69 e"], "bottom": ["2 O on 4 cations at 2.20 Å, -1.34 e", "4 OH on 2 cations at 2.19 Å, -0.70 e"]}, "cell_A": [[5.015, 0.0, 0.0], [0.0, 5.225, 0.0], [0.0, 0.0, 26.1]], "fractional_positions": {"H": "0.0134 0.3283 0.7319; 0.9856 0.8285 0.7319; 0.3114 0.0517 0.6947; 0.6895 0.5514 0.6945; 0.7885 0.8898 0.3037; 0.2675 0.5214 0.2981; 0.9811 0.1983 0.2819; 0.4945 0.1883 0.2681", "O": "0.0683 0.2671 0.6989; 0.9320 0.7672 0.6988; 0.4366 0.9166 0.6842; 0.5642 0.4161 0.6842; 0.9771 0.3799 0.6063; 0.0247 0.8803 0.6063; 0.4738 0.6739 0.5891; 0.5287 0.1738 0.5887; 0.0467 0.6504 0.5097; 0.9590 0.1528 0.5085; 0.5302 0.7753 0.4937; 0.4753 0.2751 0.4929; 0.0649 0.8577 0.4145; 0.9425 0.3575 0.4116; 0.5432 0.7327 0.3964; 0.4608 0.2289 0.3941; 0.9248 0.7681 0.3153; 0.0639 0.2627 0.3126; 0.4148 0.6399 0.3044; 0.5763 0.1407 0.2999", "Hf": "0.2305 0.5920 0.6497; 0.7704 0.0916 0.6495; 0.7322 0.4671 0.5461; 0.2694 0.9667 0.5460; 0.2595 0.5298 0.4497; 0.7379 0.0320 0.4488; 0.2684 0.9434 0.3512; 0.7213 0.4529 0.3500"}}, "notes_on_the_results": {"doubts": ["By formal charges, the crystal's polarisation and any moved ions leave over 11 μC/cm² on each face. So its energy and stress include those of the field and the changed polarisation throughout it, and aren't its faces' own.", "Any faces with which it leaves its phase are passed over, so its faces needn't be those that it has at other thicknesses.", "No barrier towards the lower film was calculated, so this one may only rest on a shoulder on the way there.", "The bare film leaves this phase, so the energy of the change from it includes that, and is only rough. "]}, "run_times": ["a crystal's r²SCAN+rVV10 relaxation in VASP, with steps from PET-MAD, 6 runs (12 atoms): 264 to 519 s each on 8 vCPUs (AMD EPYC).", "a search of the faces with the learned potential PET-MAD, 5 runs (24 to 36 atoms): 218 to 580 s each on 16 vCPUs (AMD EPYC, Intel Xeon).", "a film's r²SCAN+rVV10 relaxation in VASP, with steps from PET-MAD, 11 runs (24 to 36 atoms): 166 to 2,122 s each on 16 vCPUs (AMD EPYC, Intel Xeon).", "relaxations with the learned potential PET-MAD, 2 runs (24 to 36 atoms): 34 to 37 s each on 8 vCPUs (AMD EPYC).", "a film's single points in VASP, in r²SCAN+rVV10, r²SCAN, PBEsol and the LDA, with Bader's charges by critic2, 2 runs (24 to 36 atoms): 333 to 350 s each on 16 vCPUs (AMD EPYC, Intel Xeon).", "a film's one-shot HSE06 single point in VASP, after one in r²SCAN+rVV10, 2 runs (24 to 36 atoms): 233 to 244 s each on 16 vCPUs (AMD EPYC, Intel Xeon).", "a film's HSE06 single point in VASP, after one in r²SCAN+rVV10, 2 runs (24 to 36 atoms): 1,152 to 1,705 s each on 16 vCPUs (AMD EPYC, Intel Xeon).", "a crystal's single points in VASP, in r²SCAN+rVV10, r²SCAN, PBEsol and the LDA, with Bader's charges by critic2, 2 runs (12 atoms): 144 to 257 s each on 8 vCPUs (AMD EPYC).", "a crystal's one-shot HSE06 single point in VASP, after one in r²SCAN+rVV10, 3 runs (12 atoms): 109 to 135 s each on 8 vCPUs (AMD EPYC).", "a crystal's HSE06 single point in VASP, after one in r²SCAN+rVV10 (12 atoms): 427 s on 16 vCPUs (AMD EPYC).", "a crystal's HSE06 single point in VASP, after one in r²SCAN+rVV10, 2 runs (12 atoms): 583 to 599 s each on 32 vCPUs (AMD EPYC).", "a crystal's r²SCAN+rVV10 relaxation in VASP, with steps from PET-MAD, 3 runs (12 to 24 atoms): 415 to 482 s each on 16 vCPUs (AMD EPYC).", "a crystal's single points in VASP, in r²SCAN+rVV10, r²SCAN, PBEsol and the LDA, with Bader's charges by critic2 (12 atoms): 176 s on 16 vCPUs (AMD EPYC).", "a molecule's r²SCAN+rVV10 relaxation in VASP, and its single points in the other functionals (3 atoms): 457 s on 16 vCPUs (AMD EPYC)."]}